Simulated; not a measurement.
{"formula": "Ta3RuB7", "space_group": "Cmcm", "property": "Mössbauer parameters", "of": {"nucleus": "99Ru"}, "method": {"name": "r²SCAN", "program": "dft", "known_error": "In our tests its isomer shifts missed 11 measured ones by 0.06 mm/s on average, of a range of 1.9."}, "notes": ["The parameters are for atoms at rest. Velocities are for the γ ray of 89.4 keV. The coupling is eQVzz, for the excited level's tabulated quadrupole moment Q of +231 mb (Stone, IAEA, INDC(NDS)-0833, 2021).", "The isomer shift is against Ru metal, from the density at the nucleus by a straight line that is fitted to the measured shifts of 11 sites. Four of those are complex ions, which we calculated in salts of our own choice. We haven't compared this nucleus's calculated couplings with measured ones.", "Spin–orbit coupling is left out, which can move the gradients at and beside Ta. In our tests it moved some heavy elements' by next to nothing, and Bi's in Bi₂Se₃ by over half.", "Where the asymmetry is near 1, the signs and Vzz's axis say little."], "values": {"sites": {"Ru": {"isomer_shift_mm_per_s": -0.3, "quadrupole_coupling_mm_per_s": -0.3, "Vzz_1e21_V_per_m2": -3.82, "asymmetry": 0.86, "Vzz_axis": "along c"}}}, "structure": {"cell": {"a": 3.242, "b": 14.362, "c": 8.869}, "sites": [["Ta", "4c", 0, 0.2487, 0.25], ["Ta", "8f", 0, 0.3911, 0.5549], ["Ru", "4c", 0, 0.4511, 0.25], ["B", "4c", 0, 0.0734, 0.25], ["B", "8f", 0, 0.0136, 0.5914], ["B", "8f", 0, 0.1346, 0.6492], ["B", "8f", 0, 0.2281, 0.5344]], "relaxed_in": "r²SCAN", "starting_structure": "a calculated one from the Alexandria database"}, "ground_state": {"method": "r²SCAN", "program": "dft", "energy_above_hull_meV_per_atom": 113, "magnetic_order": "none"}, "notes_on_the_results": {"notes": ["By Löwdin's projections, Ru's d orbitals hold 7.21 electrons, and dxy + dx²−y² − (dxz + dyz)/2 − dz² is −0.05, with z along the axis of Vzz. These counts move charge from anions to cations, so they compare only between sites with like neighbours, and to about 0.03 electron. A positive imbalance makes Vzz more positive, but uneven p orbitals, which aren't counted, often outweigh it."]}, "run_times": {"this_property": ["r²SCAN single point with electric field gradients, 2 runs (22 atoms): 9 s (450 k-points) and 22 s (960 k-points) on 16 vCPUs (Intel Xeon).", "r²SCAN single point (22 atoms, 450 k-points): 26 s on 16 vCPUs (Intel Xeon).", "Together these used 15 vCPU-minutes."]}}